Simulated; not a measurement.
{"formula": "Cu8Au4Ga", "space_group": "Pmm2", "property": "Bader charges", "method": {"name": "r²SCAN, with Bader's analysis of the density", "program": "our DFT code", "known_error": "In our tests on over 100 crystals, our DFT code's and VASP's mean charges of an element differed by 0.01 e in the median, and by about 0.3 e at most, in perchlorates, where our DFT code's match a calculation with all the electrons."}, "notes": ["Sites are numbered by element in the order of the structure's list, and are given only where an element's atoms differ by 0.05 e or more.", "A Bader charge is not an oxidation state: in a salt it's usually smaller, and in an alloy it also counts how the atoms share the space.", "Our own script averages the atoms' charges, and gives any maximum of the density on a bond between two like atoms of a non-metal or metalloid to those atoms.", "Electrons between the atoms, as in an electride, count as an atom's unless the density has a maximum there.", "The values leave out spin–orbit coupling."], "structure": {"cell": {"a": 3.572, "b": 3.754, "c": 13.677}, "sites": [["Cu", "1a", 0, 0, 0], ["Cu", "1a", 0, 0, 0.2679], ["Cu", "1b", 0, 0.5, 0.411], ["Cu", "1b", 0, 0.5, 0.7086], ["Cu", "1c", 0.5, 0, 0.135], ["Cu", "1c", 0.5, 0, 0.7059], ["Cu", "1d", 0.5, 0.5, 0.2701], ["Cu", "1d", 0.5, 0.5, 0.5635], ["Au", "1a", 0, 0, 0.5669], ["Au", "1b", 0, 0.5, 0.1263], ["Au", "1c", 0.5, 0, 0.408], ["Au", "1d", 0.5, 0.5, 0.9172], ["Ga", "1a", 0, 0, 0.8312]], "relaxed_in": "r²SCAN", "starting_structure": "a calculated one from the Alexandria database"}, "values": {"mean_charges_e": {"Cu": 0.18, "Au": -0.46, "Ga": 0.36}, "charges_of_unlike_sites_e": {"Cu1": 0.17, "Cu2": 0.21, "Cu3": 0.28, "Cu4": 0.08, "Cu5": 0.21, "Cu6": 0.06, "Cu7": 0.2, "Cu8": 0.26, "Au1": -0.47, "Au2": -0.51, "Au3": -0.48, "Au4": -0.37}, "mean_basin_volumes_Å3": {"Cu": 11.7, "Au": 19.1, "Ga": 13.7}}, "ground_state": {"method": "r²SCAN", "program": "our DFT code", "energy_above_hull_meV_per_atom": 88, "magnetic_order": "none"}, "run_times": {"this_property": ["Our DFT code, r²SCAN single point with Bader charges (13 atoms, 504 k-points): 56 s on 16 vCPUs (Intel Xeon)."]}}